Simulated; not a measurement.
{"formula": "Cs2MnCl2F2", "space_group": "I4/mmm", "property": "relaxed structure and formation energy", "method": {"name": "r²SCAN+U+rVV10 (U = 1.7 eV on Mn)", "program": "dft", "known_error": "On oxides and halides with a U in our tests, it missed measured formation enthalpies by 0.03 eV per atom and volumes by 2% on average. Its competing phases and elements may have used any of our builds. Put on one zero, their energies agreed within 0.13 meV per atom in nine of ten, but about one magnetic run in fifty ended in another state."}, "notes": ["A learned potential took the relaxation's first steps, and DFT finished it. No distortion of lower symmetry was looked for, except any that an order of spins or orbitals brings, so the crystal may be unstable against one.", "The hull is built from a list of measured and predicted phases of these elements, in the same method. Most of those were relaxed by a learned potential and then loosely by DFT, which in a few left the potential's cell as it was.", "The energies of the metals with a U, and of O₂, F₂ and Cl₂, each have a shift that is fitted to measured formation enthalpies.", "In our tests on fluorides of Cr and Co, the method favoured the metal's higher valence by about 0.2 eV per metal atom, which bears on the energy above the hull.", "The formation energy is relative to bcc Cs, Mn's fitted energy, Cl₂'s fitted energy and F₂'s fitted energy.", "Our list of phases has no other structure of this formula, so none was compared.", "Its gap is called direct or indirect in the zone of the magnetic cell, which is twice as large as the crystal's primitive cell and folds its bands.", "In our tests on five chlorides and bromides, the gap in r²SCAN with a U was up to 1.5 eV too narrow. We have tested no fluoride, whose gap may be several eV too narrow.", "r²SCAN+U+rVV10 can choose the wrong magnetic order, or give one to a crystal that really has none."], "values": {"formation_energy_eV_per_atom": -2.511, "energy_above_hull_meV_per_atom": 65, "band_gap_eV": 4.88, "gap_is_direct": false, "least_direct_gap_eV": 4.98, "density_g_per_cm3": 4.13, "volume_Å3_per_atom": 24.66, "magnetic_order": "antiferromagnetic", "kind_of_order_is_decided_in_this_method": true, "net_moment_μB_per_formula_unit": 0.0, "dimensions_of_bonding": 3, "is_polar": false, "nearest_neighbours_Å": {"Mn–F": 2.32, "Mn–Cl": 2.47, "Cs–F": 3.09}, "neighbours": {"Cs": "4 F at 3.09 Å and 5 Cl (4 at 3.31 and 1 at 3.51 Å)", "Mn": "4 F at 2.32 Å and 2 Cl at 2.47 Å [MnF₄Cl₂ octahedron]", "Cl": "1 Mn at 2.47 Å and 5 Cs (4 at 3.31 and 1 at 3.51 Å)", "F": "2 Mn at 2.32 Å (180° apart) and 4 Cs at 3.09 Å"}, "shortest_distances_of_other_pairs_Å": {"Cs–Mn": 3.86}, "lowest_mixture_of_other_formulas": [{"formula": "CsMnF3", "space_group": "Pm-3m", "share_of_atoms": 0.476, "formation_energy_eV_per_atom": -3.046, "structure_is_by_analogy": true}, {"formula": "Cs2MnCl4", "space_group": "I4/mmm", "share_of_atoms": 0.333, "formation_energy_eV_per_atom": -2.071, "structure_is_from": "the Materials Project"}, {"formula": "CsCl", "space_group": "Pm-3m", "share_of_atoms": 0.191, "formation_energy_eV_per_atom": -2.285, "structure_is_from": "the Materials Project"}], "energy_above_that_mixture_meV_per_atom": 65}, "structure": {"cell": {"a": 4.641, "c": 16.025}, "sites": [["Cs", "4e", 0, 0, 0.3728], ["Mn", "2a", 0, 0, 0], ["Cl", "4e", 0, 0, 0.1539], ["F", "4c", 0, 0.5, 0]], "relaxed_in": "r²SCAN+U+rVV10 (U = 1.7 eV on Mn)", "before_relaxation": {"source": "a calculated one from the Alexandria database", "space_group": "I4/mmm", "cell": {"a": 4.724, "c": 16.619}, "sites": [["Cs", "4e", 0, 0, 0.3716], ["Mn", "2a", 0, 0, 0], ["Cl", "4e", 0, 0, 0.1502], ["F", "4c", 0, 0.5, 0]]}}, "notes_on_the_results": {"notes": ["Through its 2 Cl and 4 F, Mn shares corners with 4 Mn (Mn–F–Mn 180°). That count leaves out Cs.", "Occupations of the d shells' natural orbitals, out of 1 for each spin, with U = 1.7 eV on Mn: Mn, majority 1.00 × 4, 0.99 and minority 0.09, 0.05, 0.02 × 3."]}, "run_times": {"relaxation_and_ground_state": ["The learned potential PET-OMat, first guess at the structure, which DFT may not use (7 atoms): 13 s on 4 vCPUs (Intel Xeon).", "r²SCAN+U+rVV10 single point, 8 runs (spin-polarised): from 10 s (7 atoms, 75 k-points) to 25 s (14 atoms, 32 k-points, light settings) on 4 vCPUs (Intel Xeon), summing to 2.2 min.", "r²SCAN+U+rVV10 single point, 2 runs (14 atoms, spin-polarised): 3 s (36 k-points, light settings) and 16 s (128 k-points) on 16 vCPUs.", "r²SCAN+U+rVV10 relaxation (7 atoms, 75 k-points, spin-polarised, 6 steps): 30 s on 4 vCPUs (Intel Xeon).", "r²SCAN+U+rVV10 single point with band energies, 3 runs (14 atoms, 128 k-points, spin-polarised): from 5 s (bands at 15 k-points) to 9 s (bands at 7 k-points) on 16 vCPUs, summing to 23 s.", "Together these used 23 vCPU-minutes."]}}